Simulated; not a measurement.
{"material": "PdAs₂ on 6H-SiC(000-1)", "family": "contacts to silicon carbide", "design": {"semiconductor": "6H-SiC", "face": "(000-1)", "contact": "PdAs2"}, "name": "PdAs₂ on 6H-SiC(000-1)", "semiconductor": "6H-SiC", "semiconductor_face": "(000-1)", "contact": "PdAs2", "contact_structure": "relaxed from COD 9012346", "contact_space_group": "Pa-3", "spin": "none, so any magnetic order is left out", "terminating_element": null, "segregated_element": null, "method": "Periodic cells of alternating semiconductor and contact, each with two interfaces and its own orientation of the contact, which takes the strain. The learned potential PET-MAD chose each cell's endings and arrangement. Our DFT code then relaxed all but the semiconductor's middle in r²SCAN (PAW, 480 eV). A barrier joins r²SCAN's Fermi level to the bulk's HSE06 band edges through the electrostatic potential in that middle, with spin–orbit coupling in the valence edge. It is the named face's, and the interface energy is the mean of that face's and the opposite one's. The interface energy is against the bulk semiconductor and the strained contact, whose strain energy is the learned potential's, at the chemical potentials given, which are in the middle of any range that is left free, and against the pure element for any added atoms. That with no reservoir has each cell at the potentials that favour it least, of those that the two crystals allow. A relaxation has settled once its forces are under 0.12 eV/Å and the next step promises under 0.03 eV, or once they are under 0.35 eV/Å and two steps have gained under 0.03 eV.", "check_against_measurements": {"summary": "This method failed its comparison with measurements on such contacts. Against 8 published barriers of cleanly laid or reacted contacts on bare 6H-SiC, it was 0.39 eV off (root mean square), and 0.18 eV too high on average. Seven more, on oxygen-covered 3C-SiC, were 0.71 eV too low. Over all 15, the difference between two contacts was 0.51 eV off, which is worse than the 0.41 eV of predicting none, and had the right sign in only 12 of 23 pairs that differ by 0.2 eV or more. Most compounds, and interface energies, are unchecked. The calculated gaps are 0.11 to 0.14 eV under the measured ones in Hara's thesis (Kyoto University). So these values are this method's, and aren't known to be a real contact's.", "properties": {}}, "notes": ["on this polar face the barrier is rough, as the potential's slope in the semiconductor's middle is followed in a straight line to the face", "arsenic's chemical potential is against its layers as r²SCAN relaxed them, which lie much further apart than in grey arsenic", "every interface is clean and at 0 K; the search lets the outer 3 to 4 Å of each crystal mix, which for a reactive metal can take up most or all of the contact, as that may be only 11 Å thick", "the search is short and can miss the lowest arrangement, and the barriers have no image lowering or band bending", "the k-mesh is shifted to leave out the zone's centre, so states at a band's very edge aren't sampled; a negative barrier means that the Fermi level lies in the band, and its size is rough", "VASP supplied the band edges' small steps from the k-mesh to the true extrema, and the spin–orbit shift", "the search could add or remove outer atoms, so the element that meets the contact needn't be the one that usually ends this face"], "electron_barrier_eV": 1.02, "hole_barrier_eV": 1.89, "hse06_band_gap_eV": 2.91, "interface_energy_J_per_m2": 1.58, "interface_energy_with_no_reservoir_J_per_m2": 2.16, "values_are": "means over the cells", "cells_without_a_result": 0, "barrier_standard_error_eV": 0.23, "barrier_standard_error_is": "from these cells' scatter", "chemical_potentials_against_the_elements_eV": {"Si": -0.36, "C": -0.36, "Pd": -0.52, "As": -0.26}, "cells": [{"contact_face": "(111)", "contact_strains_percent": [-4.5, -4.5], "area_angstrom2": 57.4, "formula": "C56As29Pd17Si63", "electron_barrier_eV": 1.25, "hole_barrier_eV": 1.66, "interface_energy_J_per_m2": 1.54, "rough_electron_barrier_at_the_opposite_face_eV": 0.89, "k_mesh": [4, 4, 1], "largest_force_eV_per_angstrom": 0.086, "relaxation_settled": true, "thickest_mixed_layer_angstrom": 0.0, "contact_atoms": 46, "contact_atoms_over_3.6_angstrom_from_the_semiconductors": 32, "structure_from_the_learned_potential": {"lattice_angstrom": [[-7.692, -2.664, 0.0], [-1.538, -7.993, 0.0], [-0.603, 2.783, 36.937]], "species": ["Pd", "Pd", "As", "Pd", "Pd", "As", "As", "As", "Pd", "As", "As", "Si", "Si", "Si", "Si", "Si", "Si", "Si", "C", "C", "C", "C", "C", "C", "C", "Si", "Si", "Si", "Si", "Si", "Si", "Si", "C", "C", "C", "C", "C", "C", "C", "Si", "Si", "Si", "Si", "Si", "Si", "Si", "C", "C", "C", "C", "C", "C", "C", "Si", "Si", "Si", "Si", "Si", "Si", "Si", "C", "C", "C", "C", "C", "C", "C", "Si", "Si", "Si", "Si", "Si", "Si", "Si", "C", "C", "C", "C", "C", "C", "C", "Si", "Si", "Si", "Si", "Si", "Si", "Si", "C", "C", "C", "C", "C", "C", "C", "Si", "Si", "Si", "Si", "Si", "Si", "Si", "C", "C", "C", "C", "C", "C", "C", "Si", "Si", "Si", "Si", "Si", "Si", "Si", "C", "C", "C", "C", "C", "C", "C", "Si", "Si", "Si", "Si", "Si", "Si", "Si", "Pd", "Pd", "Pd", "Pd", "As", "As", "As", "As", "As", "As", "Pd", "Pd", "Pd", "Pd", "As", "As", "As", "As", "As", "As", "As", "As", "As", "Pd", "Pd", "Pd", "Pd", "As", "As", "As", "As", "As", "As", "As", "As"], "cartesian_positions_angstrom": [[-3.013, -2.045, -14.588], [-2.894, -5.9, -14.441], [-6.383, -3.308, -15.125], [-6.83, -7.134, -14.48], [-1.469, -0.677, -12.721], [-4.671, -6.691, -12.823], [-2.623, -3.779, -12.88], [-6.371, -9.144, -12.844], [-6.143, -3.46, -12.683], [-7.932, -5.671, -12.7], [-9.045, -9.359, -12.604], [-1.523, -0.863, -10.408], [-4.62, -6.233, -10.431], [-6.157, -3.54, -10.386], [-3.061, -3.576, -10.445], [-6.177, -8.893, -10.404], [-7.702, -6.18, -10.374], [-1.535, -6.23, -10.296], [-4.6, -4.453, -9.815], [-3.079, -1.787, -9.827], [-3.094, -7.096, -9.737], [-6.166, -7.106, -9.811], [-1.532, -4.437, -9.771], [-7.694, -4.42, -9.728], [-7.682, -9.767, -9.711], [-4.606, -4.447, -7.889], [-3.078, -1.783, -7.891], [-3.084, -7.105, -7.849], [-6.156, -7.105, -7.882], [-7.692, -4.431, -7.853], [-7.687, -9.769, -7.836], [-1.539, -4.436, -7.859], [-6.146, -5.33, -7.265], [-3.076, -5.327, -7.25], [-4.606, -2.674, -7.258], [-4.624, -8.002, -7.265], [-7.689, -7.986, -7.247], [-1.542, -2.661, -7.255], [-1.541, -7.989, -7.235], [-7.69, -7.988, -5.345], [-6.149, -5.329, -5.355], [-4.611, -2.667, -5.351], [-4.618, -7.997, -5.354], [-3.076, -5.327, -5.348], [-1.54, -2.662, -5.35], [-0.001, 0.002, -5.342], [-1.538, -4.439, -4.722], [-7.69, -4.443, -4.725], [-7.689, -9.769, -4.724], [-6.151, -7.104, -4.724], [-4.615, -4.441, -4.723], [-3.077, -1.776, -4.723], [-3.08, -7.105, -4.723], [-1.538, -4.441, -2.831], [-7.692, -4.441, -2.831], [-7.692, -9.77, -2.831], [-6.153, -7.105, -2.831], [-4.615, -4.441, -2.831], [-3.077, -1.776, -2.831], [-3.077, -7.105, -2.831], [-3.077, -3.553, -2.204], [-1.538, -0.888, -2.204], [-1.538, -6.217, -2.204], [-7.692, -6.217, -2.204], [-6.153, -3.553, -2.204], [-6.153, -8.882, -2.204], [-4.615, -6.217, -2.204], [-3.077, -3.553, -0.317], [-1.538, -0.888, -0.317], [-1.538, -6.217, -0.317], [-7.692, -6.217, -0.317], [-6.153, -3.553, -0.317], [-6.153, -8.882, -0.317], [-4.615, -6.217, -0.317], [-7.692, -7.993, 0.307], [-6.153, -5.329, 0.307], [-4.615, -2.664, 0.307], [-4.615, -7.993, 0.307], [-3.077, -5.329, 0.307], [-1.538, -2.664, 0.307], [0.0, 0.0, 0.307], [-7.692, -7.993, 2.2], [-6.153, -5.329, 2.2], [-4.615, -2.664, 2.2], [-4.615, -7.993, 2.2], [-3.077, -5.329, 2.2], [-1.538, -2.664, 2.2], [0.0, 0.0, 2.2], [-3.077, -3.553, 2.831], [-1.538, -0.888, 2.831], [-1.538, -6.217, 2.831], [-7.692, -6.217, 2.831], [-6.153, -3.553, 2.831], [-6.153, -8.882, 2.831], [-4.615, -6.217, 2.831], [-3.082, -3.561, 4.716], [-1.528, -0.889, 4.723], [-1.541, -6.212, 4.716], [-7.698, -6.211, 4.723], [-6.158, -3.564, 4.723], [-6.154, -8.884, 4.7], [-4.607, -6.221, 4.716], [-1.545, -4.434, 5.37], [-7.692, -4.443, 5.401], [-7.698, -9.774, 5.311], [-6.152, -7.101, 5.31], [-4.62, -4.453, 5.37], [-3.072, -1.783, 5.311], [-3.065, -7.107, 5.37], [-6.148, -7.106, 7.175], [-3.078, -1.787, 7.176], [-7.699, -9.769, 7.176], [-4.634, -4.452, 7.27], [-3.062, -7.121, 7.271], [-1.535, -4.425, 7.27], [-7.693, -4.444, 7.327], [-4.629, -8.008, 7.786], [-4.619, -2.652, 7.787], [-7.676, -8.003, 7.787], [-3.077, -5.332, 7.89], [-6.149, -5.369, 7.932], [-1.574, -2.654, 7.933], [-9.202, -10.64, 7.934], [-4.819, -2.378, 9.628], [-4.764, -8.314, 9.629], [-7.34, -7.968, 9.63], [-3.074, -5.327, 9.75], [-6.278, -5.787, 9.822], [-7.236, -2.552, 9.823], [-1.865, -2.33, 9.823], [-4.395, -6.62, 11.159], [-3.533, -3.535, 11.161], [-1.296, -5.838, 11.161], [-7.689, -4.446, 11.214], [-8.089, -6.558, 12.652], [-5.663, -3.732, 12.651], [-3.173, -8.379, 12.65], [-2.584, -3.394, 13.529], [-1.647, -6.733, 13.524], [-4.999, -5.877, 13.525], [-6.901, -6.697, 14.928], [-2.345, -1.336, 14.925], [-6.138, -2.634, 14.923], [-3.074, -5.336, 15.01], [-7.694, -4.444, 15.483], [-6.156, -8.884, 14.12], [-4.591, -3.947, 16.376], [-3.508, -7.335, 16.391], [-1.118, -4.732, 16.382], [-3.112, -2.236, 17.146], [-8.049, -9.533, 17.169], [-5.729, -6.912, 17.152], [-7.696, -4.446, 17.913], [-2.31, -7.58, 18.603], [-5.387, -4.87, 18.586], [-1.551, -3.538, 18.58], [-6.105, -8.902, 18.612], [-3.095, -5.344, 19.173], [-7.589, -7.427, 19.868], [-4.834, -2.857, 20.147], [-4.236, -8.309, 20.192], [-6.192, -5.717, 20.803], [-1.735, -2.406, 20.962], [-8.695, -10.62, 20.723], [-3.235, -5.431, 21.64]]}, "structure_relaxed_in_r2scan": {"lattice_angstrom": [[-7.692, -2.664, 0.0], [-1.538, -7.993, 0.0], [-0.564, 2.852, 36.975]], "species": ["Pd", "Pd", "As", "Pd", "Pd", "As", "As", "As", "Pd", "As", "As", "Si", "Si", "Si", "Si", "Si", "Si", "Si", "C", "C", "C", "C", "C", "C", "C", "Si", "Si", "Si", "Si", "Si", "Si", "Si", "C", "C", "C", "C", "C", "C", "C", "Si", "Si", "Si", "Si", "Si", "Si", "Si", "C", "C", "C", "C", "C", "C", "C", "Si", "Si", "Si", "Si", "Si", "Si", "Si", "C", "C", "C", "C", "C", "C", "C", "Si", "Si", "Si", "Si", "Si", "Si", "Si", "C", "C", "C", "C", "C", "C", "C", "Si", "Si", "Si", "Si", "Si", "Si", "Si", "C", "C", "C", "C", "C", "C", "C", "Si", "Si", "Si", "Si", "Si", "Si", "Si", "C", "C", "C", "C", "C", "C", "C", "Si", "Si", "Si", "Si", "Si", "Si", "Si", "C", "C", "C", "C", "C", "C", "C", "Si", "Si", "Si", "Si", "Si", "Si", "Si", "Pd", "Pd", "Pd", "Pd", "As", "As", "As", "As", "As", "As", "Pd", "Pd", "Pd", "Pd", "As", "As", "As", "As", "As", "As", "As", "As", "As", "Pd", "Pd", "Pd", "Pd", "As", "As", "As", "As", "As", "As", "As", "As"], "cartesian_positions_angstrom": [[-2.847, -1.967, -14.69], [-2.906, -5.94, -14.488], [-6.408, -3.383, -15.158], [-6.809, -7.207, -14.477], [-1.424, -0.678, -12.716], [-4.665, -6.72, -12.802], [-2.635, -3.719, -12.91], [-6.443, -9.222, -12.802], [-6.238, -3.495, -12.707], [-7.88, -5.698, -12.717], [-9.037, -9.277, -12.62], [-1.529, -0.86, -10.402], [-4.615, -6.237, -10.425], [-6.166, -3.545, -10.39], [-3.055, -3.562, -10.451], [-6.184, -8.895, -10.4], [-7.696, -6.178, -10.373], [-1.539, -6.232, -10.3], [-4.599, -4.448, -9.817], [-3.083, -1.78, -9.816], [-3.09, -7.094, -9.724], [-6.162, -7.106, -9.796], [-1.532, -4.435, -9.772], [-7.7, -4.425, -9.719], [-7.691, -9.771, -9.709], [-4.606, -4.442, -7.895], [-3.08, -1.78, -7.893], [-3.084, -7.101, -7.848], [-6.158, -7.104, -7.884], [-7.695, -4.43, -7.853], [-7.69, -9.768, -7.843], [-1.539, -4.434, -7.867], [-6.146, -5.327, -7.259], [-3.076, -5.322, -7.243], [-4.61, -2.67, -7.252], [-4.624, -7.999, -7.255], [-7.692, -7.985, -7.242], [-1.545, -2.66, -7.248], [-1.542, -7.986, -7.228], [-7.691, -7.988, -5.349], [-6.15, -5.328, -5.356], [-4.612, -2.667, -5.353], [-4.62, -7.996, -5.354], [-3.078, -5.325, -5.349], [-1.542, -2.663, -5.351], [-0.002, 0.003, -5.343], [-1.538, -4.439, -4.719], [-7.691, -4.441, -4.723], [-7.689, -9.768, -4.721], [-6.152, -7.103, -4.722], [-4.616, -4.44, -4.72], [-3.078, -1.776, -4.72], [-3.081, -7.104, -4.721], [-1.538, -4.441, -2.831], [-7.692, -4.441, -2.831], [-7.692, -9.77, -2.831], [-6.153, -7.105, -2.831], [-4.615, -4.441, -2.831], [-3.077, -1.776, -2.831], [-3.077, -7.105, -2.831], [-3.077, -3.553, -2.204], [-1.538, -0.888, -2.204], [-1.538, -6.217, -2.204], [-7.692, -6.217, -2.204], [-6.153, -3.553, -2.204], [-6.153, -8.882, -2.204], [-4.615, -6.217, -2.204], [-3.077, -3.553, -0.317], [-1.538, -0.888, -0.317], [-1.538, -6.217, -0.317], [-7.692, -6.217, -0.317], [-6.153, -3.553, -0.317], [-6.153, -8.882, -0.317], [-4.615, -6.217, -0.317], [-7.692, -7.993, 0.307], [-6.153, -5.329, 0.307], [-4.615, -2.664, 0.307], [-4.615, -7.993, 0.307], [-3.077, -5.329, 0.307], [-1.538, -2.664, 0.307], [0.0, 0.0, 0.307], [-7.692, -7.993, 2.2], [-6.153, -5.329, 2.2], [-4.615, -2.664, 2.2], [-4.615, -7.993, 2.2], [-3.077, -5.329, 2.2], [-1.538, -2.664, 2.2], [0.0, 0.0, 2.2], [-3.077, -3.553, 2.831], [-1.538, -0.888, 2.831], [-1.538, -6.217, 2.831], [-7.692, -6.217, 2.831], [-6.153, -3.553, 2.831], [-6.153, -8.882, 2.831], [-4.615, -6.217, 2.831], [-3.079, -3.561, 4.72], [-1.529, -0.886, 4.728], [-1.542, -6.212, 4.72], [-7.698, -6.211, 4.728], [-6.156, -3.563, 4.727], [-6.153, -8.882, 4.703], [-4.607, -6.217, 4.72], [-1.544, -4.436, 5.37], [-7.692, -4.442, 5.394], [-7.697, -9.772, 5.308], [-6.151, -7.101, 5.308], [-4.616, -4.45, 5.369], [-3.073, -1.782, 5.308], [-3.069, -7.103, 5.37], [-6.146, -7.104, 7.173], [-3.078, -1.788, 7.173], [-7.7, -9.766, 7.173], [-4.629, -4.448, 7.279], [-3.065, -7.116, 7.281], [-1.536, -4.428, 7.281], [-7.694, -4.443, 7.324], [-4.632, -8.015, 7.783], [-4.624, -2.643, 7.784], [-7.668, -8.0, 7.786], [-3.077, -5.329, 7.917], [-6.149, -5.369, 7.922], [-1.575, -2.654, 7.926], [-9.201, -10.636, 7.924], [-4.837, -2.392, 9.635], [-4.741, -8.327, 9.631], [-7.337, -7.959, 9.637], [-3.083, -5.32, 9.786], [-6.268, -5.747, 9.823], [-7.268, -2.559, 9.824], [-1.848, -2.353, 9.825], [-4.421, -6.641, 11.174], [-3.535, -3.51, 11.186], [-1.285, -5.844, 11.181], [-7.695, -4.448, 11.212], [-8.053, -6.571, 12.655], [-5.696, -3.69, 12.67], [-3.208, -8.406, 12.639], [-2.546, -3.429, 13.529], [-1.701, -6.757, 13.512], [-4.964, -5.818, 13.51], [-6.858, -6.709, 14.884], [-2.362, -1.356, 14.888], [-6.143, -2.618, 14.894], [-3.058, -5.335, 15.002], [-7.701, -4.459, 15.462], [-6.14, -8.878, 13.845], [-4.609, -3.95, 16.359], [-3.491, -7.348, 16.375], [-1.103, -4.716, 16.37], [-3.153, -2.22, 17.118], [-8.043, -9.514, 17.149], [-5.709, -6.915, 17.118], [-7.706, -4.438, 17.879], [-2.304, -7.57, 18.575], [-5.406, -4.866, 18.568], [-1.573, -3.506, 18.567], [-6.117, -8.89, 18.622], [-3.108, -5.332, 19.171], [-7.613, -7.416, 19.849], [-4.823, -2.843, 20.16], [-4.231, -8.297, 20.164], [-6.2, -5.72, 20.777], [-1.71, -2.376, 20.947], [-8.694, -10.621, 20.73], [-3.206, -5.377, 21.626]]}}, {"contact_face": "(111)", "contact_strains_percent": [-4.5, -4.5], "area_angstrom2": 57.4, "formula": "C56As30Pd19Si63", "electron_barrier_eV": 0.78, "hole_barrier_eV": 2.12, "interface_energy_J_per_m2": 1.61, "rough_electron_barrier_at_the_opposite_face_eV": 0.8, "k_mesh": [4, 4, 1], "largest_force_eV_per_angstrom": 0.127, "relaxation_settled": true, "thickest_mixed_layer_angstrom": 0.0, "contact_atoms": 49, "contact_atoms_over_3.6_angstrom_from_the_semiconductors": 35, "structure_from_the_learned_potential": {"lattice_angstrom": [[6.153, 5.329, 0.0], [-7.692, 2.664, 0.0], [-1.132, -0.688, 37.535]], "species": ["As", "Pd", "Pd", "Pd", "Pd", "As", "As", "As", "Pd", "As", "As", "Si", "Si", "Si", "Si", "Si", "Si", "Si", "C", "C", "C", "C", "C", "C", "C", "Si", "Si", "Si", "Si", "Si", "Si", "Si", "C", "C", "C", "C", "C", "C", "C", "Si", "Si", "Si", "Si", "Si", "Si", "Si", "C", "C", "C", "C", "C", "C", "C", "Si", "Si", "Si", "Si", "Si", "Si", "Si", "C", "C", "C", "C", "C", "C", "C", "Si", "Si", "Si", "Si", "Si", "Si", "Si", "C", "C", "C", "C", "C", "C", "C", "Si", "Si", "Si", "Si", "Si", "Si", "Si", "C", "C", "C", "C", "C", "C", "C", "Si", "Si", "Si", "Si", "Si", "Si", "Si", "C", "C", "C", "C", "C", "C", "C", "Si", "Si", "Si", "Si", "Si", "Si", "Si", "C", "C", "C", "C", "C", "C", "C", "Si", "Si", "Si", "Si", "Si", "Si", "Si", "Pd", "Pd", "Pd", "Pd", "Pd", "Pd", "As", "As", "As", "As", "As", "As", "As", "Pd", "Pd", "Pd", "Pd", "As", "As", "As", "As", "As", "As", "As", "As", "As", "Pd", "Pd", "Pd", "Pd", "As", "As", "As", "As", "As", "As", "As", "As"], "cartesian_positions_angstrom": [[-2.09, 6.222, -13.944], [0.125, 6.574, -14.84], [3.926, 5.214, -14.749], [0.937, 2.632, -14.544], [-2.935, 3.981, -14.643], [-4.881, 4.458, -12.912], [-1.196, 4.007, -12.783], [-0.398, 1.508, -12.745], [-2.881, 1.818, -12.675], [-5.397, 2.085, -12.637], [3.091, 4.703, -12.362], [-1.534, 4.418, -10.437], [-4.635, 4.464, -10.403], [-3.07, 1.773, -10.374], [-0.013, 1.762, -10.388], [4.524, 4.466, -10.398], [0.037, 7.124, -10.39], [1.607, 4.462, -10.365], [-1.556, 6.231, -9.917], [0.025, 3.561, -9.816], [-3.085, 3.57, -9.797], [-6.16, 3.561, -9.775], [1.545, 6.225, -9.729], [-1.54, 0.89, -9.725], [3.074, 3.523, -9.68], [-1.544, 6.22, -7.918], [-3.077, 3.559, -7.879], [0.006, 3.557, -7.884], [-6.154, 3.558, -7.864], [-1.539, 0.887, -7.847], [1.542, 6.22, -7.847], [3.075, 3.544, -7.817], [-0.01, 5.334, -7.276], [-1.535, 2.672, -7.266], [-1.534, 7.984, -7.266], [-4.612, 2.674, -7.254], [-3.062, 5.329, -7.258], [1.528, 2.662, -7.238], [3.076, 5.329, -7.231], [-4.612, 2.67, -5.348], [-3.068, 5.328, -5.349], [-1.535, 2.669, -5.354], [-0.005, 5.332, -5.357], [0.003, -0.005, -5.353], [1.533, 2.664, -5.34], [3.078, 5.331, -5.336], [-6.154, 3.55, -4.723], [3.079, 3.55, -4.724], [-3.073, 3.553, -4.724], [-1.537, 6.217, -4.722], [-1.533, 0.89, -4.726], [-0.002, 3.557, -4.724], [1.535, 6.22, -4.726], [-6.153, 3.553, -2.831], [3.077, 3.553, -2.831], [-3.077, 3.553, -2.831], [-1.538, 6.217, -2.831], [-1.538, 0.888, -2.831], [0.0, 3.553, -2.831], [1.538, 6.217, -2.831], [0.0, 1.776, -2.204], [1.538, 4.441, -2.204], [-4.615, 4.441, -2.204], [4.615, 4.441, -2.204], [-3.077, 1.776, -2.204], [-1.538, 4.441, -2.204], [0.0, 7.105, -2.204], [0.0, 1.776, -0.317], [1.538, 4.441, -0.317], [-4.615, 4.441, -0.317], [4.615, 4.441, -0.317], [-3.077, 1.776, -0.317], [-1.538, 4.441, -0.317], [0.0, 7.105, -0.317], [-4.615, 2.664, 0.307], [-3.077, 5.329, 0.307], [-1.538, 2.664, 0.307], [0.0, 5.329, 0.307], [0.0, 0.0, 0.307], [1.538, 2.664, 0.307], [3.077, 5.329, 0.307], [-4.615, 2.664, 2.2], [-3.077, 5.329, 2.2], [-1.538, 2.664, 2.2], [0.0, 5.329, 2.2], [0.0, 0.0, 2.2], [1.538, 2.664, 2.2], [3.077, 5.329, 2.2], [0.0, 1.776, 2.831], [1.538, 4.441, 2.831], [-4.615, 4.441, 2.831], [4.615, 4.441, 2.831], [-3.077, 1.776, 2.831], [-1.538, 4.441, 2.831], [0.0, 7.105, 2.831], [-0.003, 1.771, 4.71], [1.538, 4.439, 4.719], [-4.613, 4.443, 4.711], [4.612, 4.441, 4.719], [-3.076, 1.772, 4.719], [-1.54, 4.438, 4.713], [0.003, 7.102, 4.707], [-6.149, 3.551, 5.321], [3.074, 3.553, 5.368], [-3.08, 3.548, 5.35], [-1.537, 6.219, 5.336], [-1.539, 0.886, 5.368], [-0.001, 3.545, 5.342], [1.539, 6.216, 5.362], [-6.148, 3.549, 7.186], [-1.534, 6.221, 7.212], [-0.006, 3.536, 7.221], [-3.084, 3.546, 7.235], [1.531, 6.221, 7.251], [-1.531, 0.887, 7.263], [3.072, 3.548, 7.261], [-3.066, 5.329, 7.842], [-0.005, 5.316, 7.838], [-7.667, 2.667, 7.846], [-1.547, 2.662, 7.877], [1.53, 2.646, 7.857], [-4.628, 2.667, 7.879], [3.071, 5.334, 7.896], [-2.769, 5.24, 9.688], [-0.261, 5.09, 9.676], [-7.367, 2.846, 9.712], [-1.587, 2.981, 9.746], [3.043, 5.367, 9.764], [1.46, 2.352, 9.729], [-4.876, 2.74, 9.771], [4.837, 4.535, 10.993], [1.445, 4.279, 11.066], [-3.187, 1.902, 11.163], [-4.397, 4.58, 11.223], [-0.058, 6.683, 11.352], [-0.288, 1.959, 11.518], [-0.638, 4.232, 12.902], [-6.052, 3.852, 13.15], [3.494, 3.776, 12.961], [-1.6, 0.761, 13.341], [-3.372, 2.369, 13.882], [-0.54, 6.956, 14.012], [1.425, 4.295, 14.234], [1.998, 2.313, 15.583], [-1.786, 3.712, 15.398], [1.368, 6.381, 15.516], [5.208, 5.036, 15.624], [-0.293, 1.954, 16.15], [-3.359, 5.502, 15.058], [-5.168, 3.009, 16.968], [3.233, 5.663, 16.986], [-0.254, 5.059, 16.936], [2.477, 3.512, 17.767], [-2.948, 3.483, 17.732], [-1.728, 6.751, 17.788], [-0.23, 1.935, 18.584], [-2.524, 1.484, 19.203], [-6.377, 2.816, 19.198], [-3.32, 5.465, 19.2], [0.531, 4.149, 19.179], [1.328, 6.371, 19.782], [4.044, 4.81, 20.668], [-1.427, 4.744, 20.611], [-4.876, 4.186, 20.685], [-2.112, 2.601, 21.481], [-1.418, 7.969, 21.452], [1.25, 3.197, 21.434], [1.321, 6.368, 22.209]]}, "structure_relaxed_in_r2scan": {"lattice_angstrom": [[6.153, 5.329, 0.0], [-7.692, 2.664, 0.0], [-1.118, -0.667, 37.552]], "species": ["As", "Pd", "Pd", "Pd", "Pd", "As", "As", "As", "Pd", "As", "As", "Si", "Si", "Si", "Si", "Si", "Si", "Si", "C", "C", "C", "C", "C", "C", "C", "Si", "Si", "Si", "Si", "Si", "Si", "Si", "C", "C", "C", "C", "C", "C", "C", "Si", "Si", "Si", "Si", "Si", "Si", "Si", "C", "C", "C", "C", "C", "C", "C", "Si", "Si", "Si", "Si", "Si", "Si", "Si", "C", "C", "C", "C", "C", "C", "C", "Si", "Si", "Si", "Si", "Si", "Si", "Si", "C", "C", "C", "C", "C", "C", "C", "Si", "Si", "Si", "Si", "Si", "Si", "Si", "C", "C", "C", "C", "C", "C", "C", "Si", "Si", "Si", "Si", "Si", "Si", "Si", "C", "C", "C", "C", "C", "C", "C", "Si", "Si", "Si", "Si", "Si", "Si", "Si", "C", "C", "C", "C", "C", "C", "C", "Si", "Si", "Si", "Si", "Si", "Si", "Si", "Pd", "Pd", "Pd", "Pd", "Pd", "Pd", "As", "As", "As", "As", "As", "As", "As", "Pd", "Pd", "Pd", "Pd", "As", "As", "As", "As", "As", "As", "As", "As", "As", "Pd", "Pd", "Pd", "Pd", "As", "As", "As", "As", "As", "As", "As", "As"], "cartesian_positions_angstrom": [[-2.054, 6.211, -13.851], [0.145, 6.532, -14.852], [3.98, 5.224, -14.743], [0.909, 2.656, -14.563], [-2.962, 3.985, -14.658], [-4.896, 4.518, -12.874], [-1.188, 4.02, -12.788], [-0.36, 1.41, -12.767], [-2.862, 1.854, -12.694], [-5.383, 2.116, -12.647], [3.082, 4.716, -12.376], [-1.543, 4.421, -10.448], [-4.637, 4.462, -10.395], [-3.069, 1.785, -10.385], [-0.017, 1.746, -10.405], [4.529, 4.471, -10.402], [0.04, 7.123, -10.395], [1.604, 4.462, -10.362], [-1.553, 6.231, -9.89], [0.019, 3.552, -9.82], [-3.089, 3.573, -9.778], [-6.159, 3.556, -9.758], [1.546, 6.224, -9.723], [-1.544, 0.895, -9.717], [3.075, 3.526, -9.674], [-1.546, 6.221, -7.921], [-3.081, 3.561, -7.88], [0.008, 3.552, -7.897], [-6.156, 3.556, -7.869], [-1.54, 0.888, -7.854], [1.543, 6.218, -7.854], [3.075, 3.541, -7.826], [-0.01, 5.331, -7.269], [-1.537, 2.672, -7.257], [-1.537, 7.985, -7.253], [-4.615, 2.67, -7.242], [-3.064, 5.33, -7.243], [1.528, 2.661, -7.231], [3.076, 5.326, -7.224], [-4.614, 2.668, -5.35], [-3.069, 5.329, -5.35], [-1.537, 2.668, -5.358], [-0.006, 5.329, -5.362], [0.001, -0.006, -5.356], [1.532, 2.663, -5.345], [3.076, 5.33, -5.342], [-6.155, 3.551, -4.717], [3.077, 3.55, -4.718], [-3.075, 3.553, -4.719], [-1.536, 6.217, -4.717], [-1.535, 0.89, -4.721], [-0.002, 3.556, -4.719], [1.534, 6.218, -4.721], [-6.153, 3.553, -2.831], [3.077, 3.553, -2.831], [-3.077, 3.553, -2.831], [-1.538, 6.217, -2.831], [-1.538, 0.888, -2.831], [0.0, 3.553, -2.831], [1.538, 6.217, -2.831], [0.0, 1.776, -2.204], [1.538, 4.441, -2.204], [-4.615, 4.441, -2.204], [4.615, 4.441, -2.204], [-3.077, 1.776, -2.204], [-1.538, 4.441, -2.204], [0.0, 7.105, -2.204], [0.0, 1.776, -0.317], [1.538, 4.441, -0.317], [-4.615, 4.441, -0.317], [4.615, 4.441, -0.317], [-3.077, 1.776, -0.317], [-1.538, 4.441, -0.317], [0.0, 7.105, -0.317], [-4.615, 2.664, 0.307], [-3.077, 5.329, 0.307], [-1.538, 2.664, 0.307], [0.0, 5.329, 0.307], [0.0, 0.0, 0.307], [1.538, 2.664, 0.307], [3.077, 5.329, 0.307], [-4.615, 2.664, 2.2], [-3.077, 5.329, 2.2], [-1.538, 2.664, 2.2], [0.0, 5.329, 2.2], [0.0, 0.0, 2.2], [1.538, 2.664, 2.2], [3.077, 5.329, 2.2], [0.0, 1.776, 2.831], [1.538, 4.441, 2.831], [-4.615, 4.441, 2.831], [4.615, 4.441, 2.831], [-3.077, 1.776, 2.831], [-1.538, 4.441, 2.831], [0.0, 7.105, 2.831], [-0.006, 1.767, 4.714], [1.538, 4.438, 4.725], [-4.616, 4.443, 4.715], [4.61, 4.44, 4.725], [-3.078, 1.771, 4.726], [-1.544, 4.436, 4.716], [0.003, 7.098, 4.712], [-6.152, 3.545, 5.315], [3.073, 3.551, 5.366], [-3.085, 3.548, 5.342], [-1.538, 6.215, 5.334], [-1.541, 0.882, 5.367], [-0.005, 3.542, 5.33], [1.538, 6.214, 5.363], [-6.154, 3.537, 7.184], [-1.54, 6.217, 7.216], [-0.011, 3.522, 7.208], [-3.096, 3.537, 7.229], [1.532, 6.213, 7.265], [-1.538, 0.877, 7.275], [3.064, 3.542, 7.272], [-3.07, 5.319, 7.84], [-0.011, 5.298, 7.823], [-7.668, 2.657, 7.852], [-1.56, 2.658, 7.861], [1.519, 2.628, 7.838], [-4.636, 2.664, 7.882], [3.067, 5.324, 7.91], [-2.779, 5.204, 9.693], [-0.233, 5.021, 9.655], [-7.371, 2.834, 9.732], [-1.638, 2.966, 9.735], [3.045, 5.356, 9.79], [1.462, 2.331, 9.709], [-4.867, 2.773, 9.785], [4.863, 4.486, 10.999], [1.451, 4.227, 11.046], [-3.201, 1.913, 11.173], [-4.41, 4.631, 11.256], [-0.008, 6.605, 11.286], [-0.304, 1.976, 11.518], [-0.54, 4.352, 12.875], [-6.102, 4.011, 13.157], [3.546, 3.816, 13.028], [-1.578, 0.756, 13.402], [-3.311, 2.37, 13.877], [-0.466, 7.075, 13.963], [1.464, 4.354, 14.247], [2.006, 2.39, 15.626], [-1.789, 3.7, 15.474], [1.396, 6.454, 15.503], [5.265, 5.041, 15.625], [-0.269, 1.969, 16.209], [-3.344, 5.509, 15.077], [-5.16, 3.055, 16.983], [3.266, 5.698, 16.977], [-0.227, 5.09, 16.939], [2.51, 3.573, 17.781], [-2.954, 3.514, 17.779], [-1.691, 6.778, 17.801], [-0.214, 1.962, 18.627], [-2.508, 1.511, 19.22], [-6.352, 2.848, 19.231], [-3.305, 5.512, 19.224], [0.548, 4.188, 19.178], [1.351, 6.397, 19.797], [4.115, 4.843, 20.686], [-1.436, 4.755, 20.607], [-4.868, 4.251, 20.719], [-2.112, 2.626, 21.481], [-1.345, 7.988, 21.506], [1.248, 3.267, 21.454], [1.351, 6.364, 22.21]]}}], "notes_on_the_results": {"notes": ["the search could add or remove atoms at the chemical potentials given, as if from a reservoir, and the interface energy includes what that gained; had the two crystals been their only source, with pure elements left over, the same cells would give 2.16 J/m², or less if those elements reacted in turn"]}, "run_times": ["structure search with the learned potential PET-MAD, 2 runs (165 to 168 atoms): 437 to 750 s each on 16 vCPUs (AMD EPYC, Intel Xeon).", "r²SCAN relaxation in our DFT code, 2 runs (165 to 168 atoms): 184 to 290 s each on 16 vCPUs (Intel Xeon).", "r²SCAN single point in our DFT code (165 atoms): 1,016 s on 16 vCPUs (Intel Xeon).", "r²SCAN single point in our DFT code (168 atoms): 262 s on 16 vCPUs (Intel Xeon)."]}